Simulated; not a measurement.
{"formula": "AgCu2F8", "space_group": "I222", "property": "magnetic ordering temperature, exchange couplings and magnons", "method": {"name": "r²SCAN fit to collinear orders' energies, with a classical Monte Carlo", "program": "The DFT code and UppASD 6.0.2", "known_error": "Our tests had too few crystals with such spins to give its error."}, "notes": ["These values belong to the calculated collinear order, which may well not be the real one, and another order would have others.", "The couplings are from the energies of collinear orders, with the relaxed crystal held. 11 runs were made, in cells of up to 44 atoms. The k-meshes have 32 to 64 points.", "The Curie–Weiss temperature is much rougher than an ordering temperature, and can have the wrong sign where couplings compete.", "A coupling's neighbours are the number of such pairs that an atom of its first site has, on average.", "With the same couplings, quantum spins S would have mean-field and Curie–Weiss temperatures (S + 1)/S times as large as these classical ones.", "The remaining notes are on the crystal's structure and ground state.", "r²SCAN can choose the wrong magnetic order, or give one to a crystal that really has none."], "caution": "The crystal's structure or ground state is in some doubt; see the notes after the results.", "values": {"curie_temperature_K": 7.2, "mean_field_temperature_K": 10.0, "curie_weiss_temperature_K": 10.0, "model_keeps_the_order": true, "magnon_bandwidth_meV": 7.9, "spin_wave_stiffness_meV_Å2": 23, "exchange_stiffness_pJ_per_m": 0.07, "mean_spins_with_what_they_induce_μB": {"Ag": 1.0}, "chief_couplings": [{"pair": "Ag–Ag", "distance_Å": 5.2, "neighbours": 2, "J_meV": 0.57}, {"pair": "Ag–Ag", "distance_Å": 5.2, "neighbours": 2, "J_meV": -0.02}, {"pair": "Ag–Ag", "distance_Å": 6.42, "neighbours": 8, "J_meV": 0.19}, {"pair": "Ag–Ag", "distance_Å": 7.36, "neighbours": 4, "J_meV": -0.01}]}, "structure": {"cell": {"a": 5.2, "b": 5.205, "c": 10.534}, "sites": [["Ag", "2a", 0, 0, 0], ["Cu", "4j", 0, 0.5, 0.2707], ["F", "8k", 0.1743, 0.3301, 0.8447], ["F", "8k", 0.1858, 0.3451, 0.6111]], "relaxed_in": "r²SCAN", "starting_structure": "a calculated one from the Alexandria database"}, "ground_state": {"method": "r²SCAN", "program": "dft", "energy_above_hull_meV_per_atom": 132, "magnetic_order": "ferromagnetic", "kind_of_order_is_decided_in_this_method": false}, "notes_on_the_results": {"notes": ["They are fitted to E = −Σ J e·e over pairs of unit vectors, so a positive J favours parallel spins. There are 4 couplings, out to 7.4 Å, which take in those of longer bonds. The fit misses the energies by 0.00 meV per spin, where those energies span 1.9 meV per spin. Divalent silver is like divalent copper, for which KCuF₃ came out over four times too warm, and it has hardly been tested here.", "All of one atom's couplings add up to: Ag +2.58 meV.", "In the model this order is stable against every small turn, so no spiral, canting or other order lies lower.", "The magnons are from linear spin-wave theory without anisotropy. Their stiffness is the geometric mean of three principal values that run from 7.6 to 42 meV Å².", "The remaining notes are on the crystal's structure and ground state.", "The crystal's relaxation began in space group I422 with 11 atoms in the primitive cell, and didn't keep that symmetry.", "Another structure of this formula, one built by analogy with a form of AgAu₂F₈, in space group P2_1/c, lies 25 meV per atom below the crystal.", "The magnetic order is undecided, since the lowest states are too close to rank with confidence.", "The gap depends on the order: in r²SCAN and on the same k-points, another state, with opposed spins and no net moment, has a gap that is 0.11 eV wider.", "Without a U, the gap in r²SCAN of a compound with moments on an open d shell can be several times too narrow."]}, "run_times": {"this_property": ["r²SCAN single point, 9 runs (44 atoms, 32 k-points, spin-polarised): 14 to 34 s each on 16 vCPUs, summing to 3.6 min.", "r²SCAN single point, 2 runs (22 atoms, 64 k-points, spin-polarised): 31 to 44 s each on 4 vCPUs (AMD EPYC).", "UppASD, classical Heisenberg Monte Carlo temperature scan with the model's ground state and spin waves (2 spins and 16 couplings per cell, supercells of some thousands of spins): 29 s on 16 vCPUs (AMD EPYC).", "Together these used 71 vCPU-minutes."]}}